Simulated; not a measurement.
{"formula": "Li2ScInCl6", "space_group": "R-3", "property": "spin–orbit splittings at the band edges", "method": {"name": "r²SCAN with spin–orbit coupling", "program": "dft", "known_error": "In our tests on 11 semiconductors with no atom heavier than tellurium, r²SCAN's split-off energies were typically 5% under the measured ones (in Carrier and Wei, arXiv:cond-mat/0403409), while its gaps are usually too narrow, and its spin splittings have had only one test against measurement (Sakano et al., arXiv:1205.3005)."}, "notes": ["The bands, and so the gap, were made self-consistent with spin–orbit coupling, with no atom moved.", "The crystal has an inversion, which with time reversal keeps every level twofold, so no band's spins are split.", "Coordinates of k are in the reciprocal axes of the conventional cell.", "The remaining notes are on the crystal's structure and ground state.", "The gap of a halide in r²SCAN+rVV10 is typically 25 to 35% too narrow, by our tests."], "structure": {"cell": {"a": 6.329, "c": 22.279}, "sites": [["Li", "6c", 0, 0, 0.3295], ["Sc", "3a", 0, 0, 0], ["In", "3b", 0, 0, 0.5], ["Cl", "18f", -0.0017, 0.3243, 0.0628]], "relaxed_in": "r²SCAN+rVV10", "starting_structure": "a calculated one from the Alexandria database"}, "values": {"r²SCAN_gap_without_the_coupling_eV": 3.07, "r²SCAN_gap_with_the_coupling_eV": 3.06, "valence_top_at": "zone-boundary point k = (0, 0, 1.5)", "conduction_bottom_at": "zone-boundary point k = (0.5, 0, 0.5)", "valence_spin_splitting_meV": 0, "valence_spin_splitting_coefficient_α_eV_Å": 0, "conduction_spin_splitting_meV": 0, "conduction_spin_splitting_coefficient_α_eV_Å": 0}, "ground_state": {"method": "r²SCAN+rVV10", "program": "dft", "energy_above_hull_meV_per_atom": 24, "magnetic_order": "none"}, "notes_on_the_results": {"notes": ["Without the coupling, the conduction edge at the zone-boundary point k = (0.5, 0, 0.5) has three levels within 223 meV. With it, the second pair of levels there lies 86 meV higher than the first, and the third 230 meV higher. The closest fit to one threefold level has a split-off energy of 44 meV. That doesn't count as a value, since unrelated levels can fit so small an energy by chance.", "Without the coupling, the valence edge isn't a threefold level that lies clear of the other bands, so it gets no split-off energy."]}, "run_times": {"this_property": ["r²SCAN single point, 2 runs (10 atoms): 7 s (49 k-points) and 10 s (196 k-points) on 4 vCPUs (Intel Xeon).", "r²SCAN single point with band energies, 2 runs (10 atoms, 49 k-points): 5 s (bands at 33 k-points) and 12 s (bands at 64 k-points) on 4 vCPUs.", "r²SCAN+SOC single point with band energies (10 atoms, 49 k-points, with a search for the band edges over many further k-points): 9 s on 16 vCPUs (Intel Xeon).", "Together these used 4.7 vCPU-minutes."]}}